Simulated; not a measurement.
{"series": "the step X–H → bare X + H on a nearby anion (X is the site's own atom), at the dangling bonds in a stack of Al₂O₃ on 4H-SiC(0001)", "what_changes": "the site", "about": "These values are gathered from the members' own records, and the series may have further members that aren't given here. A pair of members is compared in the methods that have both. The methods disagree on it if two put it in opposite orders, each by more than any stated margin, and it's otherwise too close to tell if one is within that margin. Signs are counted likewise. A percentage is null where the mean size is within the margin. Agreement between methods doesn't show that they're right.", "quantities": [{"quantity": "the barrier from the start, in eV", "methods_and_checks": ["Plane-wave PAW DFT, with waves that fade out about a cutoff of 510 eV and end at 561, the one k-point (¼, ¼, ¼) and 0.01 eV of Gaussian smearing. A learned potential proposed each route, and r²SCAN and HSE06 each relaxed its ends and its elastic band, unless a member's note says otherwise. The other hybrids are single points on HSE06's path, and the other functionals on r²SCAN's. Each member has its own lowest route, so the partner atoms can differ, as well as what the series changes. A route has a start and an end. Each is this route's own local minimum, with the reactants or the products side by side, and their lowest form can lie well under it. Against 10 measured activation energies of H₂'s reaction with dangling bonds and of the H's loss, with zero-point terms, HSE06 was 0.35 eV off on average (16% of their size). That missed our marks, but beat predicting no change between like cases. The others' mean misses were: HISS 0.36 eV (17%), r²SCAN 0.39 eV (18%). At the Si and Ge of a channel, its barriers counted from H₂ in the gas were on average 0.33 eV too low (21%), and its energies to free an H atom 0.48 eV too high (18%). Some of the measured barriers count from H₂ dissolved in the oxide, which could move that first error by 0.1 eV (6%) either way. Those are all in Si, SiGe, SiC or SiO₂, and no other material's, passivant's or step's energy was checked. On Al₂O₃ on 4H-SiC(0001): The disorder of so small a cell leaves a built-in field of about 0.9 V/nm in the film, in HSE06, which shifts its levels with depth."], "members": [{"member": "a dangling bond on C, backed by three Si, at H169, 0.9 Å into the 4H-SiC from interface 2, the C face, (000-1), of 4H-SiC under Al₂O₃", "note": "In HSE06 and r²SCAN the top still has the end's bonds unstretched. They change between other images, where a top of their own wasn't climbed, and could be higher.", "HSE06": 3.9, "HISS": 4.15, "r²SCAN": 3.9, "RPBE": 3.65}, {"member": "a dangling bond on Si, backed by three C, at H151, 0.9 Å into the 4H-SiC from interface 1, the Si face, (0001), of 4H-SiC under Al₂O₃", "HSE06": 2.35, "HISS": 2.62, "r²SCAN": 2.4, "RPBE": 2.24}], "agreement": {"margin": 0.05, "all methods": {"on_each_member's_sign": {"agree": 2, "disagree": 0}, "on_each_pair's_order": {"agree": 1, "disagree": 0}}, "HISS against HSE06": {"on_each_member's_sign": {"agree": 2, "disagree": 0}, "on_each_pair's_order": {"agree": 1, "disagree": 0}, "mean_difference": 0.26, "mean_absolute_difference_as_percent_of_the_mean_size": 8.3, "mean_absolute_difference_in_changes_between_members_as_percent_of_their_mean_size": 1.3}, "r²SCAN against HSE06": {"on_each_member's_sign": {"agree": 2, "disagree": 0}, "on_each_pair's_order": {"agree": 1, "disagree": 0}, "mean_difference": 0.025, "mean_absolute_difference_as_percent_of_the_mean_size": 0.8, "mean_absolute_difference_in_changes_between_members_as_percent_of_their_mean_size": 3.2}, "RPBE against HSE06": {"on_each_member's_sign": {"agree": 2, "disagree": 0}, "on_each_pair's_order": {"agree": 1, "disagree": 0}, "mean_difference": -0.18, "mean_absolute_difference_as_percent_of_the_mean_size": 5.8, "mean_absolute_difference_in_changes_between_members_as_percent_of_their_mean_size": 9.0}}}, {"quantity": "the reverse barrier, in eV", "methods_and_checks": ["Plane-wave PAW DFT, with waves that fade out about a cutoff of 510 eV and end at 561, the one k-point (¼, ¼, ¼) and 0.01 eV of Gaussian smearing. A learned potential proposed each route, and r²SCAN and HSE06 each relaxed its ends and its elastic band, unless a member's note says otherwise. The other hybrids are single points on HSE06's path, and the other functionals on r²SCAN's. Each member has its own lowest route, so the partner atoms can differ, as well as what the series changes. A route has a start and an end. Each is this route's own local minimum, with the reactants or the products side by side, and their lowest form can lie well under it. Against 10 measured activation energies of H₂'s reaction with dangling bonds and of the H's loss, with zero-point terms, HSE06 was 0.35 eV off on average (16% of their size). That missed our marks, but beat predicting no change between like cases. The others' mean misses were: HISS 0.36 eV (17%), r²SCAN 0.39 eV (18%). At the Si and Ge of a channel, its barriers counted from H₂ in the gas were on average 0.33 eV too low (21%), and its energies to free an H atom 0.48 eV too high (18%). Some of the measured barriers count from H₂ dissolved in the oxide, which could move that first error by 0.1 eV (6%) either way. Those are all in Si, SiGe, SiC or SiO₂, and no other material's, passivant's or step's energy was checked. On Al₂O₃ on 4H-SiC(0001): The disorder of so small a cell leaves a built-in field of about 0.9 V/nm in the film, in HSE06, which shifts its levels with depth."], "members": [{"member": "a dangling bond on C, backed by three Si, at H169, 0.9 Å into the 4H-SiC from interface 2, the C face, (000-1), of 4H-SiC under Al₂O₃", "note": "In HSE06 and r²SCAN the top still has the end's bonds unstretched. They change between other images, where a top of their own wasn't climbed, and could be higher.", "HSE06": 0.83, "HISS": 0.87, "r²SCAN": 0.85, "RPBE": 0.84}, {"member": "a dangling bond on Si, backed by three C, at H151, 0.9 Å into the 4H-SiC from interface 1, the Si face, (0001), of 4H-SiC under Al₂O₃", "HSE06": 0.15, "HISS": 0.19, "r²SCAN": 0.06, "RPBE": 0.07}], "agreement": {"margin": 0.05, "all methods": {"on_each_member's_sign": {"agree": 2, "disagree": 0}, "on_each_pair's_order": {"agree": 1, "disagree": 0}}, "HISS against HSE06": {"on_each_member's_sign": {"agree": 2, "disagree": 0}, "on_each_pair's_order": {"agree": 1, "disagree": 0}, "mean_difference": 0.04, "mean_absolute_difference_as_percent_of_the_mean_size": 8.2, "mean_absolute_difference_in_changes_between_members_as_percent_of_their_mean_size": 0.0}, "r²SCAN against HSE06": {"on_each_member's_sign": {"agree": 2, "disagree": 0}, "on_each_pair's_order": {"agree": 1, "disagree": 0}, "mean_difference": -0.035, "mean_absolute_difference_as_percent_of_the_mean_size": 11.2, "mean_absolute_difference_in_changes_between_members_as_percent_of_their_mean_size": 16.2}, "RPBE against HSE06": {"on_each_member's_sign": {"agree": 2, "disagree": 0}, "on_each_pair's_order": {"agree": 1, "disagree": 0}, "mean_difference": -0.035, "mean_absolute_difference_as_percent_of_the_mean_size": 9.2, "mean_absolute_difference_in_changes_between_members_as_percent_of_their_mean_size": 13.2}}}, {"quantity": "the reaction energy, in eV", "methods_and_checks": ["Plane-wave PAW DFT, with waves that fade out about a cutoff of 510 eV and end at 561, the one k-point (¼, ¼, ¼) and 0.01 eV of Gaussian smearing. A learned potential proposed each route, and r²SCAN and HSE06 each relaxed its ends and its elastic band, unless a member's note says otherwise. The other hybrids are single points on HSE06's path, and the other functionals on r²SCAN's. Each member has its own lowest route, so the partner atoms can differ, as well as what the series changes. A route has a start and an end. Each is this route's own local minimum, with the reactants or the products side by side, and their lowest form can lie well under it. Against 10 measured activation energies of H₂'s reaction with dangling bonds and of the H's loss, with zero-point terms, HSE06 was 0.35 eV off on average (16% of their size). That missed our marks, but beat predicting no change between like cases. The others' mean misses were: HISS 0.36 eV (17%), r²SCAN 0.39 eV (18%). At the Si and Ge of a channel, its barriers counted from H₂ in the gas were on average 0.33 eV too low (21%), and its energies to free an H atom 0.48 eV too high (18%). Some of the measured barriers count from H₂ dissolved in the oxide, which could move that first error by 0.1 eV (6%) either way. Those are all in Si, SiGe, SiC or SiO₂, and no other material's, passivant's or step's energy was checked. On Al₂O₃ on 4H-SiC(0001): The disorder of so small a cell leaves a built-in field of about 0.9 V/nm in the film, in HSE06, which shifts its levels with depth."], "members": [{"member": "a dangling bond on C, backed by three Si, at H169, 0.9 Å into the 4H-SiC from interface 2, the C face, (000-1), of 4H-SiC under Al₂O₃", "note": "In HSE06 and r²SCAN the top still has the end's bonds unstretched. They change between other images, where a top of their own wasn't climbed, and could be higher.", "HSE06": 3.07, "HISS": 3.28, "r²SCAN": 3.05, "RPBE": 2.81}, {"member": "a dangling bond on Si, backed by three C, at H151, 0.9 Å into the 4H-SiC from interface 1, the Si face, (0001), of 4H-SiC under Al₂O₃", "HSE06": 2.2, "HISS": 2.42, "r²SCAN": 2.34, "RPBE": 2.17}], "agreement": {"margin": 0.05, "all methods": {"on_each_member's_sign": {"agree": 2, "disagree": 0}, "on_each_pair's_order": {"agree": 1, "disagree": 0}}, "HISS against HSE06": {"on_each_member's_sign": {"agree": 2, "disagree": 0}, "on_each_pair's_order": {"agree": 1, "disagree": 0}, "mean_difference": 0.215, "mean_absolute_difference_as_percent_of_the_mean_size": 8.2, "mean_absolute_difference_in_changes_between_members_as_percent_of_their_mean_size": 1.1}, "r²SCAN against HSE06": {"on_each_member's_sign": {"agree": 2, "disagree": 0}, "on_each_pair's_order": {"agree": 1, "disagree": 0}, "mean_difference": 0.06, "mean_absolute_difference_as_percent_of_the_mean_size": 3.0, "mean_absolute_difference_in_changes_between_members_as_percent_of_their_mean_size": 18.4}, "RPBE against HSE06": {"on_each_member's_sign": {"agree": 2, "disagree": 0}, "on_each_pair's_order": {"agree": 1, "disagree": 0}, "mean_difference": -0.145, "mean_absolute_difference_as_percent_of_the_mean_size": 5.5, "mean_absolute_difference_in_changes_between_members_as_percent_of_their_mean_size": 26.4}}}, {"quantity": "the top's height over the separated reactants, with the site neutral, any molecule in the gas and any carrier at the band edge of 4H-SiC, in eV", "methods_and_checks": ["Plane-wave PAW DFT, with waves that fade out about a cutoff of 510 eV and end at 561, the one k-point (¼, ¼, ¼) and 0.01 eV of Gaussian smearing. A learned potential proposed each route, and r²SCAN and HSE06 each relaxed its ends and its elastic band, unless a member's note says otherwise. The other hybrids are single points on HSE06's path, and the other functionals on r²SCAN's. Each member has its own lowest route, so the partner atoms can differ, as well as what the series changes. A route has a start and an end. Each is this route's own local minimum, with the reactants or the products side by side, and their lowest form can lie well under it. Against 10 measured activation energies of H₂'s reaction with dangling bonds and of the H's loss, with zero-point terms, HSE06 was 0.35 eV off on average (16% of their size). That missed our marks, but beat predicting no change between like cases. The others' mean misses were: HISS 0.36 eV (17%), r²SCAN 0.39 eV (18%). At the Si and Ge of a channel, its barriers counted from H₂ in the gas were on average 0.33 eV too low (21%), and its energies to free an H atom 0.48 eV too high (18%). Some of the measured barriers count from H₂ dissolved in the oxide, which could move that first error by 0.1 eV (6%) either way. Those are all in Si, SiGe, SiC or SiO₂, and no other material's, passivant's or step's energy was checked. On Al₂O₃ on 4H-SiC(0001): The disorder of so small a cell leaves a built-in field of about 0.9 V/nm in the film, in HSE06, which shifts its levels with depth."], "members": [{"member": "a dangling bond on C, backed by three Si, at H169, 0.9 Å into the 4H-SiC from interface 2, the C face, (000-1), of 4H-SiC under Al₂O₃", "note": "In HSE06 and r²SCAN the top still has the end's bonds unstretched. They change between other images, where a top of their own wasn't climbed, and could be higher.", "HSE06": 3.9, "HISS": 4.15, "r²SCAN": 3.9, "RPBE": 3.65}, {"member": "a dangling bond on Si, backed by three C, at H151, 0.9 Å into the 4H-SiC from interface 1, the Si face, (0001), of 4H-SiC under Al₂O₃", "HSE06": 2.35, "HISS": 2.62, "r²SCAN": 2.4, "RPBE": 2.24}], "agreement": {"margin": 0.05, "all methods": {"on_each_member's_sign": {"agree": 2, "disagree": 0}, "on_each_pair's_order": {"agree": 1, "disagree": 0}}, "HISS against HSE06": {"on_each_member's_sign": {"agree": 2, "disagree": 0}, "on_each_pair's_order": {"agree": 1, "disagree": 0}, "mean_difference": 0.26, "mean_absolute_difference_as_percent_of_the_mean_size": 8.3, "mean_absolute_difference_in_changes_between_members_as_percent_of_their_mean_size": 1.3}, "r²SCAN against HSE06": {"on_each_member's_sign": {"agree": 2, "disagree": 0}, "on_each_pair's_order": {"agree": 1, "disagree": 0}, "mean_difference": 0.025, "mean_absolute_difference_as_percent_of_the_mean_size": 0.8, "mean_absolute_difference_in_changes_between_members_as_percent_of_their_mean_size": 3.2}, "RPBE against HSE06": {"on_each_member's_sign": {"agree": 2, "disagree": 0}, "on_each_pair's_order": {"agree": 1, "disagree": 0}, "mean_difference": -0.18, "mean_absolute_difference_as_percent_of_the_mean_size": 5.8, "mean_absolute_difference_in_changes_between_members_as_percent_of_their_mean_size": 9.0}}}]}